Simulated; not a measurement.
{"formula": "Al10Ge2O19", "space_group": "Cmc2_1", "property": "surface energy and band edges", "of": {"face": "(0 2 1)", "terminations": ["2 O (out of Al2O2), with Al2O2 (out of Al2O4) at 0.95 Å and O at 1.14 Å beneath it as cut", "2 O (out of Al2O4), with 2 Al (out of Al2O2) at 0.94 Å and 3 O at 1.35 Å beneath it as cut"]}, "method": {"name": "r²SCAN on a slab", "program": "dft"}, "notes": ["The cut isn't flat, but goes round some atoms.", "The cut breaks 9.0 Al–O (1.71 to 1.94 Å) and 1.0 Ge–O (2.13 Å) bonds per nm², for the two new faces together.", "The slab's two sides differ, so its energy and stress are their means, and any pair of numbers is in the order of the terminations.", "The slab is bare and stoichiometric. A learned potential (PET-OMat) chose its cut.", "The remaining notes are on the crystal's structure and ground state.", "The gap in r²SCAN is typically 20 to 30% too narrow, by our tests."], "caution": "Some of these results are doubtful; see the notes after them.", "values": {"mean_surface_energy_J_per_m2": null, "ionisation_energy_eV": null, "electron_affinity_eV": null}, "structure": {"cell": {"a": 5.866, "b": 30.504, "c": 7.754}, "sites": [["Al", "4a", 0, 0.0236, 0], ["Al", "4a", 0, 0.0986, 0.3449], ["Al", "4a", 0, 0.2767, 0.0299], ["Al", "4a", 0, 0.3557, 0.3635], ["Al", "4a", 0, 0.4016, 0.8438], ["Al", "4a", 0, 0.4716, 0.5138], ["Al", "8b", 0.2431, 0.4411, 0.1712], ["Al", "8b", 0.2472, 0.3147, 0.6992], ["Ge", "4a", 0, 0.118, 0.9658], ["Ge", "4a", 0, 0.2552, 0.3871], ["O", "4a", 0, 0.0257, 0.6053], ["O", "4a", 0, 0.0758, 0.1267], ["O", "4a", 0, 0.0982, 0.7579], ["O", "4a", 0, 0.1535, 0.2719], ["O", "4a", 0, 0.2254, 0.139], ["O", "4a", 0, 0.282, 0.5899], ["O", "4a", 0, 0.3033, 0.2409], ["O", "4a", 0, 0.3428, 0.8011], ["O", "4a", 0, 0.4022, 0.2446], ["O", "4a", 0, 0.4275, 0.6506], ["O", "4a", 0, 0.4753, 0.0988], ["O", "8b", 0.2447, 0.1524, 0.9885], ["O", "8b", 0.2468, 0.0893, 0.4586], ["O", "8b", 0.2463, 0.2764, 0.8996], ["O", "8b", 0.249, 0.468, 0.3876]], "relaxed_in": "r²SCAN", "starting_structure": "a calculated one from the Materials Project", "slab": {"atoms": 186, "thickness_A": 20.7, "surface_cell": {"a": 5.87, "b": 17.36, "gamma": 99.7}}}, "ground_state": {"method": "r²SCAN", "program": "dft", "energy_above_hull_meV_per_atom": 67, "magnetic_order": "none"}, "notes_on_the_results": {"notes": ["As cut, the slab has an electric field inside, from a polar cut or from charge that passes between its sides, and it wasn't relaxed. Another termination of this face needn't have one. Such a field tilts a slab's levels, and makes its energy depend on its thickness. So its figures are unreliable, and none is given as a value."], "on_the_method": {"known_error": "None applies, since it gives no value."}}, "run_times": {"this_property": ["The learned potential PET-OMat, first guess at the structure, which DFT may not use (62 atoms): 29 s on 4 vCPUs (AMD EPYC).", "The learned potential PET-OMat, screening and relaxations of candidate slabs, 6 runs: from 4.2 min (at most 128 atoms, 1 face) to 12 min (at most 200 atoms, 7 faces) on 16 vCPUs, summing to 45 min.", "r²SCAN single point, 20 runs: from 14 s (62 atoms, 24 k-points) to 12 min (186 atoms, 40 k-points, cell with vacuum) on 16 vCPUs (AMD EPYC), summing to 74 min.", "r²SCAN single point (62 atoms, 6 k-points, cell with vacuum): 39 s on 4 vCPUs (AMD EPYC).", "r²SCAN single point, 2 runs (62 atoms): 29 s (32 k-points) and 5.2 min (400 k-points) on 16 vCPUs.", "r²SCAN single point, 2 runs (62 atoms): 7 s (350 k-points) and 7 s (360 k-points) on one H100 GPU.", "r²SCAN single point, 2 runs: 71 s (62 atoms, 30 k-points) and 3.0 min (124 atoms, 6 k-points, cell with vacuum) on 4 vCPUs (Intel Xeon 6975P-C).", "r²SCAN relaxation in a fixed cell (124 atoms, 6 k-points, cell with vacuum, 7 steps): 6 s on one H100 GPU.", "r²SCAN relaxation in a fixed cell, 3 runs (cell with vacuum): from 24 s (62 atoms, 9 k-points, 7 steps) to 2.7 min (186 atoms, 6 k-points, 7 steps) on 16 vCPUs (AMD EPYC), summing to 4.3 min.", "r²SCAN single point with band energies, 3 runs: from 13 s (62 atoms, 15 k-points, bands at 1 k-point) to 4.4 min (186 atoms, 6 k-points, bands at 14 k-points, cell with vacuum) on 16 vCPUs (AMD EPYC), summing to 6.6 min.", "HSE06 single point (62 atoms, 15 k-points): 34 s on 32 vCPUs (AMD EPYC).", "HSE06 single point, 2 runs (cell with vacuum): 64 s (62 atoms, 6 k-points) and 95 s (124 atoms, 2 k-points) on 16 vCPUs (AMD EPYC).", "Together these used 38 vCPU-hours and 20 s of an H100.", "These runs were for 8 cuts of its faces together."]}}